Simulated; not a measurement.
{"formula": "Y3CuGeSe7", "space_group": "P6_3", "property": "Seebeck coefficient against doping and temperature", "of": {"carriers": "electrons"}, "method": {"name": "Boltzmann equation at a constant relaxation time, on HSE06's bands with spin–orbit coupling, as our own script fitted them to its levels and r²SCAN's", "program": "The DFT code and BoltzTraP2 26.3.1", "known_error": "In our only tests with gaps over 1 eV in r²SCAN, on three oxides and TiCoSb, whose gaps reach 2.2 eV, it fell short of all 14 measured coefficients, typically by a third. Our checks add no k-points between the lines that a note describes, so a value can occasionally be off by several times what they show, above all where many bands cross near an edge, as in a supercell."}, "notes": ["Each mass is that of one parabolic band with as many electrons and the same conductivity or Seebeck coefficient.", "The values without an axis are for grains of all orientations side by side.", "While one sign of carrier conducts, the coefficient depends on how the relaxation time changes with energy, and not on its length. The second set of values has scattering in proportion to the density of states, which in doped crystals missed measurements by more, nearly always falling short, and sometimes had the wrong sign.", "Doping only moves the Fermi level in the static crystal's bands, which is crude at 10²¹ per cm³. Phonon drag and polarons are left out, and whether the crystal can be so doped or so heated isn't calculated.", "The remaining notes are on the crystal's structure and ground state.", "r²SCAN puts Cu's and Ag's filled d levels too high, so such a compound's gap is typically 0.6 to 1.1 eV too narrow, and can close."], "values": {"net_doping_per_cm3": [1e+18, 1e+19, 1e+20, 1e+21], "seebeck_coefficient_microvolt_per_K": {"300 K": [-461, -268, -110, -17], "600 K": [-564, -367, -184, -47], "900 K": [-621, -423, -232, -71]}, "seebeck_coefficient_with_scattering_by_density_of_states_microvolt_per_K": {"300 K": [-403, -212, -61, 26], "600 K": [-496, -300, -120, 4], "900 K": [-552, -354, -164, -16]}, "seebeck_coefficient_by_axis_microvolt_per_K": {"a": {"300 K": [-460, -267, -104, -2], "600 K": [-553, -356, -170, -15], "900 K": [-601, -403, -210, -36]}, "c": {"300 K": [-462, -268, -115, -24], "600 K": [-573, -376, -195, -63], "900 K": [-635, -437, -246, -86]}}, "conductivity_over_relaxation_time_1e18_per_ohm_m_s": {"300 K": [0.057, 0.57, 5.1, 29], "600 K": [0.049, 0.49, 4.6, 27], "900 K": [0.041, 0.41, 3.8, 24]}, "conductivity_over_relaxation_time_by_axis_1e18_per_ohm_m_s": {"a": {"300 K": [0.04, 0.39, 3.5, 15], "600 K": [0.033, 0.32, 2.9, 13], "900 K": [0.025, 0.25, 2.3, 11]}, "c": {"300 K": [0.093, 0.92, 8.3, 57], "600 K": [0.082, 0.82, 7.8, 55], "900 K": [0.072, 0.72, 6.9, 50]}}, "undoped_seebeck_coefficient_microvolt_per_K": {"900 K": -440}, "undoped_seebeck_coefficient_with_scattering_by_density_of_states_microvolt_per_K": {"900 K": -560}, "undoped_seebeck_coefficient_by_axis_microvolt_per_K": {"a": {"900 K": 4}, "c": {"900 K": -983}}, "undoped_conductivity_over_relaxation_time_1e18_per_ohm_m_s": {"900 K": 3.1e-05}, "undoped_conductivity_over_relaxation_time_by_axis_1e18_per_ohm_m_s": {"a": {"900 K": 2.6e-05}, "c": {"900 K": 4.2e-05}}, "undoped_carriers_of_each_sign_per_cm3": {"900 K": 510000000000000.0}, "fermi_level_above_the_conduction_band_bottom_eV": {"300 K": [-0.07, -0.01, 0.09, 0.31], "600 K": [-0.21, -0.09, 0.05, 0.3], "900 K": [-0.37, -0.19, 0.0, 0.28]}, "conductivity_mass_in_electron_masses": {"300 K": [0.49, 0.5, 0.56, 0.96], "600 K": [0.57, 0.58, 0.62, 1.0], "900 K": [0.69, 0.69, 0.73, 1.2]}, "seebeck_mass_in_electron_masses": {"300 K": [0.78, 0.78, 0.87, 0.55], "600 K": [0.86, 0.87, 0.9, 0.8], "900 K": [0.9, 0.9, 0.91, 0.81]}, "highest_power_factor_over_relaxation_time_1e10_W_per_m_K2_s": {"300 K": 6.1, "600 K": 16, "900 K": 23}, "doping_at_that_power_factor_per_cm3": {"300 K": 1e+20, "600 K": 2e+20, "900 K": 2e+20}, "seebeck_coefficient_at_that_power_factor_microvolt_per_K": {"300 K": -96, "600 K": -148, "900 K": -168}, "with_a_coefficient_of_at_least_100_microvolt_per_K": {"highest_power_factor_over_relaxation_time_1e10_W_per_m_K2_s": {"300 K": 6.1}, "doping_at_that_power_factor_per_cm3": {"300 K": 1e+20}, "seebeck_coefficient_at_that_power_factor_microvolt_per_K": {"300 K": -101}}, "gap_of_these_bands_eV": 1.96}, "structure": {"cell": {"a": 10.267, "c": 6.18}, "sites": [["Y", "6c", 0.1406, 0.3573, 0], ["Cu", "2a", 0, 0, 0.4282], ["Ge", "2b", "1/3", "2/3", 0.5832], ["Se", "2b", "1/3", "2/3", 0.2038], ["Se", "6c", 0.0938, 0.5724, 0.7456], ["Se", "6c", 0.1064, 0.2615, 0.4491]], "relaxed_in": "r²SCAN", "starting_structure": "a calculated one from the Materials Project"}, "ground_state": {"method": "r²SCAN", "program": "dft", "energy_above_hull_meV_per_atom": 9, "magnetic_order": "none"}, "notes_on_the_results": {"notes": ["The bands are r²SCAN's, corrected by a fit to HSE06's own levels at 46 k-points. Near the edges the fit misses a point that is left out of it by about 10 meV, on average.", "The bands have a gap of 1.96 eV, against a gap of 1.42 eV in r²SCAN with spin–orbit coupling.", "Within 0.3 eV of their bottom, the conduction bands have minima at a point near k = (0, 0, 0.35) (2 valleys). Here k is in the reciprocal axes of the conventional cell. Valleys with a barrier of under 15 meV between them count as one. Where two bands cross, the interpolation can make the crossing look like a valley.", "The sums count the calculated bands' states within 1.2 eV of the band edges, with BoltzTraP2's limit on the Fermi function's argument (fd._FD_XMAX) set to 60. For the second set, our script finds the mean squared velocity at each energy in bins of 0.005 meV, on up to eight randomly shifted k-meshes.", "BoltzTraP2 interpolated the bands from 304 k-points that symmetry leaves distinct, and misses further points near the edges by about 4 meV. The crystal's lattice planes lie up to 8.9 Å apart, so each k-point near a band edge was put on a line of 16 across the zone, at right angles to those planes. As a check, the sums were repeated with lines of half as many, with other random shifts. That changes the given tables of Seebeck coefficients and conductivities by 1% or less, with a coefficient's size taken as at least 86 μV/K and at most 500.", "The undoped values hang on the gap, and the coefficient above all on the assumption that electrons and holes have the same relaxation time. At 900 K they hold only for a perfect crystal, since a real one's defects can outnumber so few carriers. At 300 and 600 K so few carriers cross the gap that they aren't given.", "The highest power factor is sought among the dopings of 10¹⁷ to 10²¹ per cm³ that give the coefficient the carriers' own sign, and leave the Fermi level within 0.5 eV of the gap. At 300 K its coefficient is under 100 μV/K in size, so the carriers' own conduction of heat would leave a poor thermoelectric."]}, "run_times": {"this_property": ["r²SCAN+SOC single point with band energies, 7 runs (24 atoms, 36 k-points): from 99 s (bands at 4 k-points) to 3.1 min (bands at 29 k-points) on 16 vCPUs (Intel Xeon), summing to 17 min.", "Gaussian-process model of a hybrid's correction to the bands, 4 runs: 1 to 2 s each on 4 vCPUs (AMD EPYC), summing to 6 s.", "HSE06+SOC single point with band energies, 7 runs (24 atoms, 12 k-points, bands at 6 k-points, light settings): 30 to 53 min each on 8 vCPUs (Intel Xeon), summing to 4.8 h.", "r²SCAN+SOC single point with band energies, 4 runs (24 atoms, 36 k-points, bands at 45 k-points): 2.7 to 5.0 min each on 16 vCPUs (Intel Xeon), summing to 14 min.", "BoltzTraP2, band interpolation and Boltzmann transport, 2 runs (24 atoms, 30 bands): 31 s (260 irreducible k-points) and 32 s (304 irreducible k-points) on 4 vCPUs (AMD EPYC).", "BoltzTraP2, band interpolation and search for valleys (24 atoms, 30 bands, 130 irreducible k-points): 4 s on 4 vCPUs (AMD EPYC).", "Together these used 46 vCPU-hours."]}}